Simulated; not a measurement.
{"material": "KTaO₃/PbTi₀.₅Ge₀.₅O₃ on PbTi₀.₅Ge₀.₅O₃(001)", "family": "junctions of perovskite oxides", "design": {"substrate": "PbTi0.5Ge0.5O3", "face": "001", "first": "KTaO3", "second": "PbTi0.5Ge0.5O3"}, "junction": "KTaO₃/PbTi₀.₅Ge₀.₅O₃ on PbTi₀.₅Ge₀.₅O₃(001)", "structure": "perovskite", "substrate": "PbTi₀.₅Ge₀.₅O₃", "face": "(001)", "method": {"program": "dft", "version": "0.2.0 for most permittivities and relaxations of superlattices", "settings": "PAW at 520 eV. Each layer is relaxed in r²SCAN as a strained bulk crystal. Its band edges are those of a dielectric-dependent hybrid, which is PBE0 with its share of exact exchange set once to the inverse of the layer's electronic permittivity in r²SCAN. r²SCAN adds the shifts from a finer k-mesh and from spin–orbit coupling. The potentials at the atoms of an r²SCAN superlattice line up the two layers, whose middles are held while the interfaces relax, and the barriers are the mean of its two interfaces'."}, "check_against_measurements": {"summary": "The barrier for holes was compared with five measured junctions (Schafranek et al., 2011; Treske et al., 2015; Baniecki et al., 2017; Kim et al., 2019; Hoffmann et al., 2026), which are too few for a verdict. Two of the five are photoemission values that their authors think 0.3 and 0.4 eV too small, and two more junctions were left out since laboratories disagree. Its mean error was 0.58 eV in a value, more than the measured values' mean size of 0.34 eV, and 0.43 eV in a change between two junctions, which beats predicting no change (0.73 eV) only through one of the five. Two barriers calculated as 1.1 eV were measured as 0.16 and 0.30 eV, and one calculated as −0.54 eV as 0.15 eV. HSE06, which hadn't been chosen beforehand, did better on the same five, with 0.37 eV in a value and 0.16 eV in a change. The barrier for electrons did worse than predicting no change, with a mean error of 1.2 eV on six junctions, whose values were derived from valence offsets and gaps, or from tunnelling fits that their authors call underestimates (Kim et al., 2017 and 2019; Cho et al., 2021). Alloys and the gaps are unchecked.", "properties": {"barrier for holes": {"bar": "missed, with too few cases, an error in a change of 0.43 eV, against a bar of 0.35 and 0.73 for predicting no change, and an error in a value of 0.58 eV, against a bar of 0.17", "least_change_taken_as_resolved": "0.75 eV"}}, "failed": {"barrier for electrons": "an error in a change of 0.83 eV, against a bar of 0.13 and 0.27 for predicting no change"}}, "warnings": "An alloy is one small ordered cell, the interfaces are undoped, and the atoms don't vibrate. Whether a layer could be grown, or would relax its strain, separate or take another structure, is untested. Each bulk layer keeps a centre of inversion, so a ferroelectric is calculated unpolarised. The superlattice's free planes can polarise. In five junctions with a titanate, barring their moves in the plane changed the r²SCAN line-up by up to 0.05 eV. Relaxed in the DFT code's r²SCAN, eleven alloys' lattice constants lay from 0.1% below to 0.8% above the interpolated ones, so an alloy's strains can be out by that much. Two B cations in equal amounts are in rock-salt order, whose gap may be far from a random alloy's. The layers share an AO plane at one interface and a BO₂ plane at the other, and the barriers are the mean of the two. Those planes leave no charge even where the cations' valences differ, so any electron gas is left out.", "definitions": "The barrier for electrons is the second layer's conduction edge less the first's, and that for holes is the first's valence edge less the second's. Of the four methods, the last is the result, and the only one that the check against measurements speaks of. The substrate only sets the lattice in the plane. Strain is positive under tension, against a lattice that in an alloy is interpolated linearly between calculated ones.", "barriers_from_the_first_layer_into_the_second_eV": {"r²SCAN": {"electrons": 0.541, "holes": -0.718}, "HSE06": {"electrons": 0.754, "holes": -0.97}, "dielectric-dependent hybrid": {"electrons": 0.553, "holes": -1.174}, "that hybrid with spin–orbit coupling": {"electrons": 0.64, "holes": -1.169}}, "calculated_alignment": "staggered (type II)", "layers": [{"material": "KTaO₃", "is_an_ordered_model_of_an_alloy": false, "strains_along_the_cell_vectors_in_the_plane_percent": [-2.57, -2.57], "principal_strains_in_the_plane_percent": [-2.57, -2.57], "strain_along_the_growth_percent": 0.98, "mean_bonds_A": {"Ta–O": 1.967}, "mean_B_O_B_angles_degrees": {"in the plane": 180.0, "across the plane": 180.0}, "electronic_permittivity_r2scan": 4.85, "share_of_exact_exchange": 0.206, "orbitals_of_the_edges_r2scan": {"valence": {"O 2p": 0.999}, "conduction": {"Ta 5d": 1.0}}, "gap_eV": {"r²SCAN": 2.69, "HSE06": 3.652, "dielectric-dependent hybrid": 4.01, "that hybrid with spin–orbit coupling": 3.866}, "structure_before_relaxing_A": {"symbols": ["O", "O", "O", "O", "O", "O", "O", "O", "O", "O", "O", "O", "Ta", "Ta", "Ta", "Ta", "K", "K", "K", "K"], "cell": [[5.498, 0.0, 0.0], [0.0, 5.498, 0.0], [0.0, 0.0, 8.105617]], "positions": [[1.23705, 1.51195, -0.202651], [3.98605, 1.23705, 0.202651], [1.51195, 4.26095, -0.202651], [4.26095, 3.98605, 0.202651], [0.274886, 0.0, 2.026404], [2.474114, 2.749, 2.026404], [1.23705, 1.51195, 4.255459], [3.98605, 1.23705, 3.850158], [1.51195, 4.26095, 4.255459], [4.26095, 3.98605, 3.850158], [-0.274886, 0.0, 6.079213], [3.023886, 2.749, 6.079213], [0.0, 0.0, 0.0], [2.749, 2.749, 0.0], [0.0, 0.0, 4.052809], [2.749, 2.749, 4.052809], [2.749, 0.0, 2.026404], [0.0, 2.749, 2.026404], [2.749, 0.0, 6.079213], [0.0, 2.749, 6.079213]]}, "structure_after_relaxing_A": {"symbols": ["O", "O", "O", "O", "O", "O", "O", "O", "O", "O", "O", "O", "Ta", "Ta", "Ta", "Ta", "K", "K", "K", "K"], "cell": [[5.498, 0.0, 0.0], [0.0, 5.498, 0.0], [0.0, 0.0, 8.058557]], "positions": [[1.374348, 1.374652, 8.058601], [4.123348, 1.374348, -4.5e-05], [1.374652, 4.123652, 8.058601], [4.123652, 4.123348, -4.5e-05], [-4.8e-05, -9e-06, 2.014639], [2.749048, 2.748991, 2.014639], [1.374348, 1.374652, 4.029234], [4.123348, 1.374348, 4.029323], [1.374652, 4.123652, 4.029234], [4.123652, 4.123348, 4.029323], [5.498048, 9e-06, 6.043917], [2.748952, 2.749009, 6.043917], [0.0, -0.0, 0.0], [2.749, 2.749, 0.0], [-0.0, -0.0, 4.029278], [2.749, 2.749, 4.029278], [2.749021, -3e-06, 2.014639], [-2.1e-05, 2.748997, 2.014639], [2.748979, 3e-06, 6.043917], [2.1e-05, 2.749003, 6.043917]]}}, {"material": "PbTi₀.₅Ge₀.₅O₃", "is_an_ordered_model_of_an_alloy": true, "strains_along_the_cell_vectors_in_the_plane_percent": [0.0, 0.0], "principal_strains_in_the_plane_percent": [-0.0, -0.0], "strain_along_the_growth_percent": -0.14, "mean_bonds_A": {"Ti–O": 1.974, "Ge–O": 1.911}, "mean_B_O_B_angles_degrees": {"in the plane": 179.9, "across the plane": 179.9}, "electronic_permittivity_r2scan": 6.58, "share_of_exact_exchange": 0.152, "orbitals_of_the_edges_r2scan": {"valence": {"O 2p": 0.702, "Pb 6s": 0.295}, "conduction": {"O 2p": 0.057, "Ti 3d": 0.887, "Pb 6p": 0.055}}, "gap_eV": {"r²SCAN": 2.513, "HSE06": 3.437, "dielectric-dependent hybrid": 3.39, "that hybrid with spin–orbit coupling": 3.337}, "structure_before_relaxing_A": {"symbols": ["O", "O", "O", "O", "O", "O", "O", "O", "O", "O", "O", "O", "Ti", "Ge", "Ge", "Ti", "Pb", "Pb", "Pb", "Pb"], "cell": [[5.498, 0.0, 0.0], [0.0, 5.498, 0.0], [0.0, 0.0, 7.775]], "positions": [[1.23705, 1.51195, -0.194384], [3.98605, 1.23705, 0.194384], [1.51195, 4.26095, -0.194384], [4.26095, 3.98605, 0.194384], [0.274888, 0.0, 1.94375], [2.474112, 2.749, 1.94375], [1.23705, 1.51195, 4.081884], [3.98605, 1.23705, 3.693116], [1.51195, 4.26095, 4.081884], [4.26095, 3.98605, 3.693116], [-0.274888, 0.0, 5.83125], [3.023888, 2.749, 5.83125], [0.0, 0.0, 0.0], [2.749, 2.749, 0.0], [0.0, 0.0, 3.8875], [2.749, 2.749, 3.8875], [2.749, 0.0, 1.94375], [0.0, 2.749, 1.94375], [2.749, 0.0, 5.83125], [0.0, 2.749, 5.83125]]}, "structure_after_relaxing_A": {"symbols": ["O", "O", "O", "O", "O", "O", "O", "O", "O", "O", "O", "O", "Ti", "Ge", "Ge", "Ti", "Pb", "Pb", "Pb", "Pb"], "cell": [[5.498, 0.0, 0.0], [0.0, 5.498, 0.0], [-0.000269, 0.0, 7.764189]], "positions": [[1.396571, 1.396704, 7.76278], [4.101354, 1.396872, 0.001399], [1.396377, 4.101128, 7.76279], [4.10116, 4.101296, 0.001408], [0.001876, -1.1e-05, 1.972624], [2.746989, 2.748989, 1.90947], [1.35222, 1.352128, 3.883494], [4.145706, 1.352296, 3.880686], [1.352025, 4.145704, 3.883503], [4.145511, 4.145872, 3.880695], [5.495855, 1.1e-05, 5.791564], [2.750742, 2.749011, 5.854719], [-0.0, 0.0, -0.0], [2.749, 2.749, -0.0], [-0.000134, 0.0, 3.882094], [2.748866, 2.749, 3.882094], [2.749143, -1.7e-05, 1.940863], [-0.000277, 2.748983, 1.941231], [2.748588, 1.7e-05, 5.823326], [9e-06, 2.749017, 5.822957]]}}], "superlattice": {"thicknesses_A": {"KTaO₃": 22.2, "PbTi₀.₅Ge₀.₅O₃": 25.2}, "atoms_held": [1, 3, 6, 8, 11, 14, 17, 20, 23, 26, 29, 31, 34, 36, 39, 42, 45, 48, 51, 53, 56, 59, 63, 66, 70, 73, 76, 79, 82, 85, 89, 92, 95, 98, 102, 105, 108, 111, 115, 118], "structure_before_relaxing_A": {"symbols": ["O", "O", "O", "O", "O", "O", "O", "O", "O", "O", "O", "O", "O", "O", "O", "O", "O", "O", "O", "O", "O", "O", "O", "O", "O", "O", "O", "O", "O", "O", "O", "O", "O", "Ta", "Ta", "Ta", "Ta", "Ta", "Ta", "Ta", "Ta", "Ta", "Ta", "Ta", "K", "K", "K", "K", "K", "K", "K", "K", "K", "K", "K", "O", "O", "O", "O", "O", "O", "O", "O", "O", "O", "O", "O", "O", "O", "O", "O", "O", "O", "O", "O", "O", "O", "O", "O", "O", "O", "O", "O", "O", "O", "O", "O", "O", "O", "O", "O", "O", "O", "O", "Ti", "Ti", "Ti", "Ge", "Ge", "Ge", "Ge", "Ge", "Ge", "Ge", "Ti", "Ti", "Ti", "Pb", "Pb", "Pb", "Pb", "Pb", "Pb", "Pb", "Pb", "Pb", "Pb", "Pb", "Pb", "Pb"], "cell": [[5.498, 0.0, 0.0], [0.0, 5.498, 0.0], [-0.000874, 0.0, 47.394646]], "positions": [[1.374348, 1.374652, 4.4e-05], [1.374348, 1.374652, 8.058601], [1.374348, 1.374652, 16.117158], [4.123348, 1.374348, 8.058512], [4.123348, 1.374348, 16.117069], [1.374652, 4.123652, 4.4e-05], [1.374652, 4.123652, 8.058601], [1.374652, 4.123652, 16.117158], [4.123652, 4.123348, 8.058512], [4.123652, 4.123348, 16.117069], [5.497952, 5.497991, 2.014639], [-4.8e-05, 5.497991, 10.073196], [-4.8e-05, 5.497991, 18.131753], [2.749048, 2.748991, 2.014639], [2.749048, 2.748991, 10.073196], [2.749048, 2.748991, 18.131753], [1.374348, 1.374652, 4.029234], [1.374348, 1.374652, 12.087791], [1.374348, 1.374652, 20.146348], [4.123348, 1.374348, 4.029323], [4.123348, 1.374348, 12.08788], [4.123348, 1.374348, 20.146437], [1.374652, 4.123652, 4.029234], [1.374652, 4.123652, 12.087791], [1.374652, 4.123652, 20.146348], [4.123652, 4.123348, 4.029323], [4.123652, 4.123348, 12.08788], [4.123652, 4.123348, 20.146437], [4.8e-05, 9e-06, 6.043917], [4.8e-05, 9e-06, 14.102474], [2.748952, 2.749009, 6.043917], [2.748952, 2.749009, 14.102474], [2.748952, 2.749009, 22.161031], [0.0, 0.0, 0.0], [0.0, 0.0, 8.058557], [0.0, 0.0, 16.117114], [2.749, 2.749, 8.058557], [2.749, 2.749, 16.117114], [0.0, 0.0, 4.029278], [0.0, 0.0, 12.087835], [0.0, 0.0, 20.146392], [2.749, 2.749, 4.029278], [2.749, 2.749, 12.087835], [2.749, 2.749, 20.146392], [2.749021, 5.497997, 2.014639], [2.749021, 5.497997, 10.073196], [2.749021, 5.497997, 18.131753], [-2.1e-05, 2.748997, 2.014639], [-2.1e-05, 2.748997, 10.073196], [-2.1e-05, 2.748997, 18.131753], [2.748979, 3e-06, 6.043917], [2.748979, 3e-06, 14.102474], [2.1e-05, 2.749003, 6.043917], [2.1e-05, 2.749003, 14.102474], [2.1e-05, 2.749003, 22.161031], [1.396773, 1.396704, 24.10067], [1.396504, 1.396704, 31.864859], [1.396235, 1.396704, 39.629048], [4.101287, 1.396872, 24.103478], [4.101018, 1.396872, 31.867667], [4.100749, 1.396872, 39.631856], [4.101354, 1.396872, 0.001399], [1.396579, 4.101128, 24.10068], [1.39631, 4.101128, 31.864869], [1.396041, 4.101128, 39.629058], [4.101093, 4.101296, 24.103487], [4.100824, 4.101296, 31.867676], [4.100555, 4.101296, 39.631865], [4.10116, 4.101296, 0.001408], [0.001809, 5.497989, 26.074703], [0.00154, 5.497989, 33.838892], [0.001271, 5.497989, 41.603081], [2.746922, 2.748989, 26.011549], [2.746653, 2.748989, 33.775738], [2.746384, 2.748989, 41.539927], [1.352153, 1.352128, 27.985573], [1.351884, 1.352128, 35.749762], [1.351615, 1.352128, 43.513951], [4.145639, 1.352296, 27.982765], [4.14537, 1.352296, 35.746954], [4.145101, 1.352296, 43.511143], [1.351958, 4.145704, 27.985582], [1.351689, 4.145704, 35.749771], [1.35142, 4.145704, 43.51396], [4.145444, 4.145872, 27.982774], [4.145175, 4.145872, 35.746963], [4.144906, 4.145872, 43.511152], [5.496057, 1.1e-05, 22.129454], [5.495788, 1.1e-05, 29.893643], [5.495519, 1.1e-05, 37.657832], [5.49525, 1.1e-05, 45.422021], [2.750675, 2.749011, 29.956798], [2.750406, 2.749011, 37.720987], [2.750137, 2.749011, 45.485176], [-6.7e-05, 0.0, 24.102079], [-0.000336, 0.0, 31.866268], [-0.000605, 0.0, 39.630457], [2.748933, 2.749, 24.102079], [2.748664, 2.749, 31.866268], [2.748395, 2.749, 39.630457], [2.749, 2.749, 0.0], [-0.000201, 0.0, 27.984173], [-0.00047, 0.0, 35.748362], [-0.000739, 0.0, 43.512551], [2.748799, 2.749, 27.984173], [2.74853, 2.749, 35.748362], [2.748261, 2.749, 43.512551], [2.749076, 5.497983, 26.042942], [2.748807, 5.497983, 33.807131], [2.748538, 5.497983, 41.57132], [-0.000344, 2.748983, 26.04331], [-0.000613, 2.748983, 33.807499], [5.497118, 2.748983, 41.571688], [2.74879, 1.7e-05, 22.161216], [2.748521, 1.7e-05, 29.925405], [2.748252, 1.7e-05, 37.689594], [2.747983, 1.7e-05, 45.453783], [-5.8e-05, 2.749017, 29.925036], [-0.000327, 2.749017, 37.689225], [-0.000596, 2.749017, 45.453414]]}, "structure_after_relaxing_A": {"symbols": ["O", "O", "O", "O", "O", "O", "O", "O", "O", "O", "O", "O", "O", "O", "O", "O", "O", "O", "O", "O", "O", "O", "O", "O", "O", "O", "O", "O", "O", "O", "O", "O", "O", "Ta", "Ta", "Ta", "Ta", "Ta", "Ta", "Ta", "Ta", "Ta", "Ta", "Ta", "K", "K", "K", "K", "K", "K", "K", "K", "K", "K", "K", "O", "O", "O", "O", "O", "O", "O", "O", "O", "O", "O", "O", "O", "O", "O", "O", "O", "O", "O", "O", "O", "O", "O", "O", "O", "O", "O", "O", "O", "O", "O", "O", "O", "O", "O", "O", "O", "O", "O", "Ti", "Ti", "Ti", "Ge", "Ge", "Ge", "Ge", "Ge", "Ge", "Ge", "Ti", "Ti", "Ti", "Pb", "Pb", "Pb", "Pb", "Pb", "Pb", "Pb", "Pb", "Pb", "Pb", "Pb", "Pb", "Pb"], "cell": [[5.498, 0.0, 0.0], [0.0, 5.498, 0.0], [-0.000874, 0.0, 47.394646]], "positions": [[1.402208, 1.402841, 0.009902], [1.374348, 1.374652, 8.058601], [1.374616, 1.37465, 16.115904], [4.123348, 1.374348, 8.058512], [4.123358, 1.374851, 16.115713], [1.402512, 4.095463, 0.009902], [1.374652, 4.123652, 8.058601], [1.37492, 4.123654, 16.115904], [4.123652, 4.123348, 8.058512], [4.123662, 4.122845, 16.115713], [5.497758, 5.497991, 2.02526], [-4.8e-05, 5.497991, 10.073196], [-0.000996, 5.497991, 18.123034], [2.748668, 2.748991, 1.999289], [2.749048, 2.748991, 10.073196], [2.748297, 2.748991, 18.134644], [1.374231, 1.371329, 4.028369], [1.374348, 1.374652, 12.087791], [1.375791, 1.373079, 20.13511], [4.128372, 1.372566, 4.0284], [4.123348, 1.374348, 12.08788], [4.121245, 1.373794, 20.135314], [1.374535, 4.126975, 4.028369], [1.374652, 4.123652, 12.087791], [1.376095, 4.125225, 20.13511], [4.128676, 4.12513, 4.0284], [4.123652, 4.123348, 12.08788], [4.121549, 4.123902, 20.135314], [0.000951, 9e-06, 6.048256], [4.8e-05, 9e-06, 14.102474], [2.749854, 2.749009, 6.038294], [2.748952, 2.749009, 14.102474], [2.747505, 2.749009, 22.158189], [0.00097, -0.0, 0.095475], [-0.0, 0.0, 8.058557], [1.2e-05, 0.0, 16.11128], [2.749, 2.749, 8.058557], [2.749007, 2.749, 16.118916], [0.0004, 0.0, 4.074151], [-0.0, 0.0, 12.087835], [-0.001859, 0.0, 20.133417], [2.749263, 2.749, 3.977187], [2.749, 2.749, 12.087835], [2.747341, 2.749, 20.152763], [2.750574, 5.497997, 2.001864], [2.749021, 5.497997, 10.073196], [2.74838, 5.497997, 18.126406], [0.001386, 2.748997, 2.001867], [-2.1e-05, 2.748997, 10.073196], [-0.000664, 2.748997, 18.126274], [2.749593, 3e-06, 6.04132], [2.748979, 3e-06, 14.102474], [0.000723, 2.749003, 6.041269], [2.1e-05, 2.749003, 14.102474], [-0.0017, 2.749003, 22.20022], [1.41849, 1.375832, 24.106407], [1.396504, 1.396704, 31.864859], [1.395495, 1.395685, 39.631647], [4.077962, 1.376238, 24.106003], [4.101018, 1.396872, 31.867667], [4.102085, 1.39571, 39.633215], [4.095527, 1.402318, 0.010224], [1.418296, 4.122, 24.106417], [1.39631, 4.101128, 31.864869], [1.395301, 4.102147, 39.631657], [4.077768, 4.12193, 24.106012], [4.100824, 4.101296, 31.867676], [4.101891, 4.102458, 39.633224], [4.095333, 4.09585, 0.010233], [-0.000992, 5.497989, 26.081586], [0.00154, 5.497989, 33.838892], [0.000124, 5.497989, 41.609009], [2.747562, 2.748989, 26.013826], [2.746653, 2.748989, 33.775738], [2.748419, 2.748989, 41.543447], [1.348507, 1.354787, 27.987568], [1.351884, 1.352128, 35.749762], [1.35133, 1.351485, 43.525006], [4.14712, 1.354742, 27.987292], [4.14537, 1.352296, 35.746954], [4.146308, 1.351524, 43.524551], [1.348312, 4.143045, 27.987577], [1.351689, 4.145704, 35.749771], [1.351135, 4.146347, 43.525015], [4.146925, 4.143426, 27.987301], [4.145175, 4.145872, 35.746963], [4.146113, 4.146644, 43.52456], [5.497432, 1.1e-05, 22.13091], [5.496341, 1.1e-05, 29.895672], [5.495519, 1.1e-05, 37.657832], [5.496137, 1.1e-05, 45.425325], [2.749123, 2.749011, 29.958698], [2.750406, 2.749011, 37.720987], [2.748261, 2.749011, 45.503162], [-0.003367, -0.0, 24.10973], [-0.000336, 0.0, 31.866268], [-0.000741, 0.0, 39.627912], [2.747217, 2.749, 24.09356], [2.748664, 2.749, 31.866268], [2.748659, 2.749, 39.638758], [2.750258, 2.749, 0.088189], [-0.001304, -0.0, 27.988281], [-0.00047, 0.0, 35.748362], [0.000407, 0.0, 43.511679], [2.748854, 2.749, 27.983067], [2.74853, 2.749, 35.748362], [2.749418, 2.749, 43.54653], [2.746075, 5.497983, 26.063239], [2.748807, 5.497983, 33.807131], [2.748996, 5.497983, 41.570305], [0.000176, 2.748983, 26.042778], [-0.000613, 2.748983, 33.807499], [5.497845, 2.748983, 41.570237], [2.745036, 1.7e-05, 22.36626], [2.748114, 1.7e-05, 29.93154], [2.748252, 1.7e-05, 37.689594], [2.750593, 1.7e-05, 45.442397], [-0.000106, 2.749017, 29.923517], [-0.000327, 2.749017, 37.689225], [0.001184, 2.749017, 45.442389]]}}, "run_times": ["r²SCAN relaxation of a strained layer in the DFT code, 4 runs (20 atoms): 28 to 56 s each on 16 vCPUs (AMD EPYC, Intel Xeon).", "r²SCAN bands and permittivity of a strained layer in the DFT code, 2 runs (20 atoms): 66 to 67 s each on 16 vCPUs (AMD EPYC, Intel Xeon).", "r²SCAN, HSE06, dielectric-dependent hybrid and spin–orbit levels of a strained layer in the DFT code, 2 runs (20 atoms): 71 to 106 s each on 16 vCPUs (AMD EPYC, Intel Xeon).", "r²SCAN relaxation of the superlattice (120 atoms): 350 s on 16 vCPUs (Intel Xeon)."]}